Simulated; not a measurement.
{"formula": "Ba3SrPa2N6", "space_group": "C2/m", "property": "orbital make-up of the electronic states", "method": {"name": "r²SCAN, with Löwdin's projections of the states", "program": "our DFT code", "known_error": "In our tests on 61 crystals, our DFT code and VASP agreed within 0.05 eV on a centre and 1 point on a share nine times in ten, but another choice of orbitals often changes a share by 10 to 60% of itself, and typically moves a centre by 0.1 eV, or by 0.3 for an early metal's d and 0.7 for a metal's p."}, "notes": ["Our DFT code projects the states on free atoms' orbitals, made orthogonal by Löwdin's method, and our own script averages over energy, so counts and shares are approximate.", "A shell's centre is the mean energy of the middle 80% of its filled states, over all its element's atoms, and its marks are the means around their 10% and 90% points. Its count includes its share of the bonds, so a formally empty shell has one too.", "What a shell has below the lowest energy that is counted, as in the 2s bands of N, O and F, is left out, so its count can be short.", "Energies are from the valence-band top, and states are counted down to −12 eV, or −17 for Ba 5p. A shell may have gaps between its marks, so its centre is a mean and needn't be a level. Weight in a distant band can pull a mark far out, and the centre too.", "In reality the 5f states of Pa are much changed by spin–orbit coupling and by correlation, which are left out, so their figures are only a rough guide.", "The shares of the highest filled and the lowest empty state are means over any states that are degenerate with them. Those within 0.3 eV can differ, since a flatter band nearby can outweigh that state.", "The rest of the states lies in shells that aren't named, such as most elements' outer s, or in no orbital, as between the atoms. Most metals' empty p shells aren't projected on, so their neighbours' counts and shares take in part of that weight.", "The empty d shells of Ba and Sr are projected on for the shares, and not for the counts.", "The d shells of Ba, Sr and Pa are wide enough to take in part of the neighbours' states, so their weight in the filled states can be too high.", "These states are calculated without spin–orbit coupling, which would split Ba 5p.", "The remaining notes are on the crystal's structure and ground state.", "Few compounds of Pa have been made, so a missing competing phase is likelier than usual.", "The ground state's two gaps alone don't show whether spin–orbit coupling has inverted the bands.", "With spin–orbit coupling a gap in r²SCAN is usually too narrow, unless the bands are inverted, so it needn't be nearer the real one than the gap without."], "caution": "The crystal's structure or ground state is in some doubt; see the notes after the results.", "structure": {"cell": {"a": 16.67, "b": 3.725, "c": 7.631, "beta": 106.03}, "sites": [["Ba", "2a", 0, 0, 0], ["Ba", "4i", 0.3374, 0, 0.6715], ["Sr", "2c", 0, 0, 0.5], ["Pa", "4i", 0.3307, 0, 0.1703], ["N", "4i", 0.1736, 0, 0.6314], ["N", "4i", 0.1874, 0, 0.0506], ["N", "4i", 0.4643, 0, 0.2363]], "relaxed_in": "r²SCAN", "starting_structure": "a calculated one from the Alexandria database"}, "values": {"filled_shells": {"Ba 5p": {"electrons_per_atom": 5.9, "centre_eV": -13.06, "lower_mark_eV": -14.3, "upper_mark_eV": -11.5}, "Pa 6d": {"electrons_per_atom": 2.1, "centre_eV": -2.55, "lower_mark_eV": -6.2, "upper_mark_eV": -1.3}, "Pa 5f": {"electrons_per_atom": 1.6, "centre_eV": -1.46, "lower_mark_eV": -4.2, "upper_mark_eV": -0.7}, "N 2p": {"electrons_per_atom": 4.2, "centre_eV": -1.78, "lower_mark_eV": -3.0, "upper_mark_eV": -0.7}}, "shares_within_0.3_eV_of_the_valence_band_top_percent": {"N 2p": 73, "Pa 5f": 9, "Ba 5d": 4, "Sr 4d": 2, "Pa 6d": 1, "the rest": 11}, "shares_within_0.3_eV_of_the_conduction_band_bottom_percent": {"Ba 5d": 65, "Pa 6d": 17, "Sr 4d": 6, "Pa 5f": 5, "N 2p": 4, "the rest": 3}, "shares_of_the_highest_filled_state_percent": {"N 2p": 81, "Pa 5f": 5, "the rest": 14}, "shares_of_the_lowest_empty_state_percent": {"Ba 5d": 67, "Pa 6d": 19, "Sr 4d": 7, "Pa 5f": 2, "N 2p": 2, "the rest": 3}}, "ground_state": {"method": "r²SCAN", "program": "our DFT code", "energy_above_hull_meV_per_atom": 13, "magnetic_order": "none"}, "notes_on_the_results": {"notes": ["The highest energy at which Ba 5p holds most of the states is −12.07 eV, with no empty range between that and the next filled states.", "The remaining notes are on the crystal's structure and ground state.", "In r²SCAN, a gap as narrow as this crystal's is often half the real one, or less."]}, "run_times": {"this_property": ["Our DFT code, r²SCAN single point with density of states, 2 runs (12 atoms, 256 k-points, 1,800-point k-mesh for the density of states): 82 s to 1.8 min each on 16 vCPUs (Intel Xeon).", "Of these, the runs added for the analysis of the shells (methods run: r²SCAN) used 28 vCPU-minutes.", "Of these, the runs added for the analysis of the band edges (methods run: r²SCAN) used 22 vCPU-minutes.", "A calculation may also rest on runs that weren't added for it."]}}